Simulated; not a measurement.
{"material": "amorphous SiO₂/largely crystalline HfO₂ with an oxide layer of 75% Be and 25% Ti", "family": "dipole layers between amorphous silica and largely crystalline hafnia", "design": {"dopant": "Ti", "codopant": "Be", "share": 75}, "added_cations_1e14_per_cm2": {"Be": 5.44, "Ti": 1.81}, "method": "Learned potentials made this structure. NEP89 quenched the two films, and PET-MAD relaxed them, and then, with every mass set to 25 u, melted the middle of the stack at 5000 K, held it at 3200 K for 4.5 ps, cooled it to 1400 K in 9 ps and then to 100 K, and relaxed it. r²SCAN at 500 eV (PAW, Γ point, dipole correction) then relaxed it for up to 12 steps, towards 0.12 eV/Å. Atoms tagged 0 stayed where the potentials put them, and those tagged 2 moved as one body. The undoped stacks' and crystalline oxides' values were calculated beforehand in the DFT code, with the same PAW files. A threshold shift is the vacuum step of a blank, which is the same stack with a layer of HfO₂, less this stack's.", "check_against_measurements": "This method missed its check: for six elements, differences between mean shifts were 0.32 V off, where 0.25 was allowed and predicting no change gives 0.44. That supports a large change's direction, and not its size. The other quantities are unchecked. No measured shift was compared for Be. Measured with Ti alone, in other stacks: about +0.25 V for 1 nm of its oxide (Maeng et al., Applied Physics Letters 96, 082905, 2010).", "limits": "There is no silicon channel, gate metal or fixed charge, and the layer was put at the interface by hand. The potentials have no explicit long-range electrostatics. PET-MAD's energies favour large dipoles more than r²SCAN's do, so it probably exaggerates differences between layers. The slab's free faces can set its gap. The melt's height is fixed by an assumed volume for each oxide, which the added thickness mostly repeats.", "note": "This is one small glass. Its step scatters from glass to glass by 0.6 to 1.2 V, depending on the layer, so only the mean of many is a prediction. A state's shares are as the DFT code divides it among the atoms, and another division would give other shares.", "zero_of_the_shifts": "The blank only adds HfO₂ to HfO₂, which should shift nothing, yet its vacuum step lies 0.26 ± 0.05 V from that of the stack with no layer, for an unknown cause. So the zero of these shifts is unsure by about that much, and those from the blank were mostly more negative than the measured ones.", "threshold_shift_of_all_cells_V": {"mean": 0.125, "standard_error": 0.074, "cells": 128, "mean_from_the_stack_with_no_layer": 0.389}, "r2SCAN": {"vacuum_step_hafnia_less_silica_eV": -0.29, "slab_gap_eV": 3.185, "highest_filled_state_shares": {"O": 0.96, "Si": 0.0, "Hf": 0.04, "Be": 0.0, "Ti": 0.0}, "lowest_empty_state_shares": {"O": 0.23, "Si": 0.0, "Hf": 0.05, "Be": 0.01, "Ti": 0.71}, "threshold_shift_V": -1.355, "largest_force_left_eV_per_angstrom": 0.264, "dopants": {"Be": {"effective_coordination_number": 3.21, "oxygen_bond_angstrom": 1.584, "share_of_its_oxygens_on_Si": 0.53, "share_of_its_oxygens_on_Hf": 0.71}, "Ti": {"effective_coordination_number": 3.75, "oxygen_bond_angstrom": 1.839, "share_of_its_oxygens_on_Si": 0.38, "share_of_its_oxygens_on_Hf": 0.62}}, "Si_O_Si_bridges": 39, "oxygens_on_one_Si": 18, "O_O_bonds": 0}, "structure_from_the_learned_potentials": {"cell_angstrom": [10.5, 10.5, 28.0], "elements": "O Si Si O O Si Si O O Si O O Si O O O O O Si O O O O O O O O O Si O O Si O O O Si Si O O O Si O O O Si O O Si O O Si Si Si O Si O O O O Si O O Si Si Si O Si Si O O O O O O Hf O Hf Hf O O O O Hf Hf O Hf O O O O O O Hf Hf O O Hf Hf O O Hf O O Hf Hf O O O O Hf Hf O O Hf O O Hf O O O O O Hf O O Hf O Hf O Hf O O O O Hf O O O Hf O O O O Hf O Be O O Be O O O O Be Ti O Ti O Be O Be Be", "tags": "011101000001011010001111010101010000000011110111101000111001010111011001112211222121221112221211221122122221111211211122121212111222221211221121111111111111111111", "positions_angstrom": [[0.079, 10.281, 7.764], [8.668, 3.647, 17.59], [7.118, 5.675, 10.877], [0.989, 3.594, 9.908], [1.404, 2.57, 7.56], [6.584, 3.049, 9.225], [5.028, 10.358, 7.128], [2.867, 2.865, 5.45], [10.083, 4.404, 7.784], [9.795, 4.608, 6.172], [2.537, 8.238, 8.533], [6.621, 4.557, 9.792], [1.362, 2.436, 5.939], [6.942, 0.424, 17.953], [3.194, 0.635, 9.989], [9.0, 10.304, 5.605], [7.836, 5.096, 12.176], [5.268, 10.115, 8.708], [1.043, 3.939, 8.36], [8.203, 4.44, 5.821], [8.911, 9.068, 9.308], [6.009, 2.524, 13.298], [9.676, 2.904, 11.767], [8.909, 8.533, 11.841], [4.459, 1.349, 6.825], [9.806, 0.944, 10.056], [0.972, 0.906, 5.548], [3.136, 7.079, 11.735], [0.024, 10.211, 6.127], [1.326, 4.25, 12.348], [4.045, 9.175, 6.596], [4.698, 3.572, 13.217], [6.815, 3.069, 7.604], [0.403, 8.743, 5.606], [2.076, 5.134, 7.965], [9.358, 0.05, 8.816], [3.682, 5.298, 8.187], [0.218, 3.483, 5.412], [10.279, 6.094, 5.723], [7.656, 1.917, 5.486], [4.317, 6.056, 11.228], [7.836, 4.131, 14.743], [7.41, 1.052, 15.288], [1.381, 1.552, 11.617], [0.621, 7.326, 6.346], [3.872, 5.441, 9.786], [5.216, 2.233, 9.47], [4.763, 0.712, 9.851], [5.562, 0.356, 11.213], [2.228, 7.192, 6.135], [9.085, 7.87, 10.39], [4.264, 2.882, 6.296], [7.805, 0.562, 6.35], [8.265, 0.832, 7.895], [8.811, 1.704, 11.113], [0.404, 7.522, 13.677], [5.821, 6.671, 11.088], [6.435, 10.212, 6.346], [4.238, 3.925, 7.554], [1.134, 4.329, 13.98], [4.31, 6.599, 7.434], [8.177, 6.628, 10.058], [3.308, 7.849, 7.144], [0.782, 3.072, 11.405], [1.037, 8.23, 9.13], [7.643, 2.259, 10.191], [7.058, 3.302, 6.034], [8.332, 9.621, 12.931], [2.465, 8.128, 15.438], [5.545, 3.432, 5.417], [0.199, 7.421, 7.93], [8.381, 0.647, 12.275], [7.523, 8.818, 16.901], [2.095, 1.606, 17.773], [4.192, 3.699, 21.062], [0.311, 3.702, 22.537], [3.315, 7.695, 17.17], [6.497, 2.751, 15.386], [5.608, 5.454, 20.579], [3.078, 5.449, 20.774], [2.752, 0.198, 22.585], [4.781, 9.18, 17.019], [6.856, 1.948, 22.163], [0.378, 5.39, 18.408], [8.33, 5.449, 20.775], [6.857, 8.947, 22.163], [1.302, 2.725, 14.461], [2.31, 0.495, 15.366], [7.044, 3.428, 17.457], [8.002, 7.197, 22.586], [5.561, 3.702, 22.534], [5.605, 1.952, 20.577], [0.868, 2.196, 16.461], [1.607, 8.946, 22.164], [4.293, 0.254, 13.651], [9.361, 3.92, 19.005], [1.607, 5.448, 22.165], [4.194, 7.199, 21.064], [4.726, 4.028, 14.788], [7.008, 6.306, 17.725], [1.607, 1.948, 22.163], [0.311, 0.202, 22.536], [2.286, 5.153, 14.693], [9.444, 3.699, 21.063], [9.443, 7.2, 21.063], [0.31, 7.203, 22.539], [0.356, 1.953, 20.579], [1.619, 9.781, 13.068], [9.65, 10.354, 18.594], [8.672, 0.093, 16.742], [5.311, 5.515, 18.379], [3.079, 8.948, 20.775], [1.604, 6.929, 18.132], [3.497, 0.405, 17.115], [8.002, 0.198, 22.585], [9.312, 2.301, 16.979], [2.485, 1.153, 13.47], [4.139, 5.812, 16.675], [2.752, 7.196, 22.587], [3.078, 1.95, 20.774], [10.133, 8.551, 16.578], [8.329, 8.949, 20.774], [0.945, 9.295, 15.089], [2.753, 3.698, 22.588], [9.552, 7.135, 18.737], [9.443, 0.2, 21.061], [4.364, 0.543, 18.929], [5.73, 1.935, 18.526], [10.415, 0.478, 15.786], [4.192, 0.2, 21.062], [5.56, 0.203, 22.535], [0.358, 5.453, 20.58], [8.329, 1.95, 20.773], [5.56, 7.202, 22.538], [1.45, 8.051, 12.115], [0.357, 8.952, 20.579], [8.644, 6.748, 15.212], [2.178, 9.409, 17.758], [6.858, 5.448, 22.164], [5.608, 8.952, 20.58], [4.308, 7.091, 18.94], [4.649, 3.699, 18.908], [8.003, 3.698, 22.587], [0.421, 8.811, 18.464], [3.508, 2.645, 12.743], [8.546, 4.459, 13.355], [0.222, 7.338, 10.389], [6.78, 9.447, 13.26], [1.842, 0.421, 10.517], [1.205, 9.438, 10.296], [9.224, 5.044, 16.879], [4.944, 1.859, 16.611], [1.126, 4.062, 17.233], [6.228, 9.556, 17.458], [8.377, 7.209, 17.057], [4.631, 4.864, 12.28], [5.857, 0.514, 12.969], [10.052, 4.755, 14.132], [9.476, 7.666, 14.327], [9.223, 9.256, 14.224], [8.979, 5.174, 15.299], [3.631, 5.017, 15.42]]}, "structure_after_r2SCAN": {"cell_angstrom": [10.5, 10.5, 28.0], "elements": "O Si Si O O Si Si O O Si O O Si O O O O O Si O O O O O O O O O Si O O Si O O O Si Si O O O Si O O O Si O O Si O O Si Si Si O Si O O O O Si O O Si Si Si O Si Si O O O O O O Hf O Hf Hf O O O O Hf Hf O Hf O O O O O O Hf Hf O O Hf Hf O O Hf O O Hf Hf O O O O Hf Hf O O Hf O O Hf O O O O O Hf O O Hf O Hf O Hf O O O O Hf O O O Hf O O O O Hf O Be O O Be O O O O Be Ti O Ti O Be O Be Be", "tags": "011101000001011010001111010101010000000011110111101000111001010111011001112211222121221112221211221122122221111211211122121212111222221211221121111111111111111111", "positions_angstrom": [[0.079, 10.281, 7.764], [8.709, 3.516, 17.371], [7.084, 5.697, 10.818], [0.926, 3.573, 9.886], [1.404, 2.57, 7.56], [6.56, 3.048, 9.225], [5.028, 10.358, 7.128], [2.867, 2.865, 5.45], [10.083, 4.404, 7.784], [9.795, 4.608, 6.172], [2.537, 8.238, 8.533], [6.58, 4.578, 9.732], [1.362, 2.436, 5.939], [6.978, 0.354, 17.618], [3.292, 0.515, 10.221], [9.0, 10.304, 5.605], [7.804, 5.076, 12.087], [5.268, 10.115, 8.708], [1.043, 3.939, 8.36], [8.203, 4.44, 5.821], [8.912, 9.073, 9.322], [6.032, 2.57, 13.102], [9.638, 2.87, 11.786], [9.068, 8.513, 11.866], [4.459, 1.349, 6.825], [9.781, 0.957, 10.045], [0.972, 0.906, 5.548], [3.099, 7.106, 11.67], [0.024, 10.211, 6.127], [1.309, 4.231, 12.273], [4.045, 9.175, 6.596], [4.69, 3.545, 13.044], [6.815, 3.069, 7.604], [0.403, 8.743, 5.606], [2.076, 5.134, 7.965], [9.358, 0.05, 8.816], [3.682, 5.298, 8.187], [0.218, 3.483, 5.412], [10.279, 6.094, 5.723], [7.656, 1.917, 5.486], [4.297, 6.099, 11.196], [7.822, 4.093, 14.626], [7.231, 0.971, 14.863], [1.334, 1.522, 11.55], [0.621, 7.326, 6.346], [3.85, 5.435, 9.778], [5.198, 2.213, 9.46], [4.839, 0.676, 9.918], [5.752, 0.378, 11.198], [2.228, 7.192, 6.135], [9.115, 7.866, 10.39], [4.264, 2.882, 6.296], [7.805, 0.562, 6.35], [8.265, 0.832, 7.895], [8.771, 1.673, 11.114], [0.431, 7.641, 13.752], [5.797, 6.707, 11.014], [6.435, 10.212, 6.346], [4.238, 3.925, 7.554], [1.11, 4.276, 13.901], [4.31, 6.599, 7.434], [8.167, 6.661, 10.044], [3.308, 7.849, 7.144], [0.734, 3.037, 11.376], [1.045, 8.206, 9.131], [7.634, 2.29, 10.191], [7.058, 3.302, 6.034], [8.317, 9.531, 12.917], [2.808, 7.953, 15.122], [5.545, 3.432, 5.417], [0.199, 7.421, 7.93], [8.389, 0.568, 12.246], [7.552, 8.691, 16.731], [2.131, 1.427, 17.675], [4.21, 3.565, 20.858], [0.328, 3.568, 22.333], [3.396, 7.564, 16.977], [6.436, 2.733, 15.203], [5.625, 5.32, 20.376], [3.096, 5.315, 20.57], [2.77, 0.064, 22.381], [4.812, 9.076, 16.891], [6.874, 1.814, 21.959], [0.427, 5.266, 18.218], [8.347, 5.315, 20.571], [6.874, 8.814, 21.959], [1.3, 2.671, 14.333], [2.429, 0.552, 15.233], [7.076, 3.326, 17.278], [8.019, 7.064, 22.382], [5.579, 3.568, 22.331], [5.623, 1.818, 20.373], [0.935, 2.042, 16.334], [1.625, 8.813, 21.96], [4.378, 0.319, 13.599], [9.401, 3.742, 18.794], [1.624, 5.314, 21.961], [4.211, 7.065, 20.86], [4.655, 3.888, 14.655], [7.005, 6.139, 17.588], [1.624, 1.814, 21.959], [0.329, 0.068, 22.332], [2.256, 5.112, 14.604], [9.462, 3.565, 20.859], [9.461, 7.067, 20.859], [0.328, 7.07, 22.335], [0.374, 1.819, 20.375], [1.739, 9.768, 13.001], [9.628, 10.146, 18.216], [8.655, -0.021, 16.336], [5.308, 5.362, 18.214], [3.097, 8.814, 20.571], [1.649, 6.818, 17.943], [3.573, 0.327, 16.954], [8.02, 0.064, 22.381], [9.31, 2.191, 16.666], [2.554, 1.157, 13.32], [4.17, 5.685, 16.506], [2.769, 7.062, 22.383], [3.096, 1.817, 20.57], [10.242, 8.23, 16.25], [8.346, 8.816, 20.571], [1.294, 9.176, 15.089], [2.77, 3.564, 22.384], [9.57, 7.023, 18.552], [9.46, 0.066, 20.858], [4.439, 0.413, 18.753], [5.81, 1.82, 18.351], [10.547, 0.3, 15.699], [4.21, 0.066, 20.858], [5.578, 0.069, 22.331], [0.376, 5.32, 20.376], [8.347, 1.816, 20.569], [5.578, 7.068, 22.334], [1.413, 8.043, 12.122], [0.375, 8.818, 20.375], [8.607, 6.685, 15.112], [2.061, 9.276, 17.214], [6.875, 5.314, 21.96], [5.625, 8.818, 20.376], [4.338, 6.964, 18.748], [4.666, 3.544, 18.719], [8.02, 3.564, 22.383], [0.395, 8.658, 18.227], [3.512, 2.646, 12.497], [8.537, 4.417, 13.233], [0.235, 7.302, 10.363], [6.754, 9.296, 13.096], [1.857, 0.372, 10.522], [1.17, 9.439, 10.255], [9.268, 4.94, 16.72], [4.955, 1.794, 16.467], [1.185, 3.919, 17.098], [6.275, 9.45, 17.257], [8.35, 7.055, 16.932], [4.62, 4.93, 12.261], [5.991, 0.48, 13.004], [10.039, 4.724, 14.021], [9.61, 7.804, 14.714], [9.044, 9.31, 14.328], [8.966, 5.137, 15.155], [3.612, 4.918, 15.276]]}, "run_times": ["melt and quench of 2 cells with the learned potential PET-MAD, 64 runs (162 atoms): 3,351 to 7,059 s each on 4 vCPUs (AMD EPYC).", "r²SCAN relaxation, 128 runs (162 atoms): 124 to 1,234 s each on 16 vCPUs (AMD EPYC, Intel Xeon).", "HSE06 single point, 4 runs (162 atoms): 381 to 1,154 s each on 16 vCPUs (AMD EPYC, Intel Xeon)."]}